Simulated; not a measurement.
{"property": "capture of carriers at a defect's level", "host": "monoclinic HfO₂", "formula": "HfO2", "space_group": "P2_1/c", "defect": "Ti on a site of Hf next to an interstitial N", "symbol": "Ti_Hf–N_i", "level": "(+3/+2)", "method": "Every value is calculated by DFT, and not measured, in our plane-wave PAW DFT code. Each is under its method's name: the screened hybrid HSE06; DD-r²SCAN, which is r²SCAN with a share of 1/ε∞ = 0.22 of unscreened exact exchange; the middle-range hybrid HISS; or plain r²SCAN, whose gap is too narrow. The cell has 144 sites, on r²SCAN's lattice, with one mean-value k-point and smooth cutoffs centred on 510 eV (HSE06 and HISS) and 540 eV (DD-r²SCAN and r²SCAN). Each charge's start came from a search of many sites, shapes and spins in r²SCAN and HSE06, on an earlier build. HSE06 relaxed those starts. To find two states that a downhill path joins, one charge's structure is then given the other charge and relaxed. Each method relaxed both states at those spins, and followed each along the line through the minima, with closed shells kept unpolarised. Lower electronic states were searched for at both minima's structures, and not at the other points. The points take a looser SCF tolerance than the default, which moved a test's energy by under 0.2 meV. Where the carrier leaves its orbital on the defect, the difference of the two curves is extended as a straight line. Levels have Kumagai and Oba's correction (Phys. Rev. B 89, 195205), and count from that method's own band edges. The ions beyond the cell are added, as a second vibration that a point charge displaces, to the relaxation energies, Huang–Rhys factors, light, barriers and cross-sections. Cross-sections follow Alkauskas, Yan and Van de Walle (Phys. Rev. B 90, 075202), on each method's anharmonic curves. All take HSE06's electron–phonon coupling with the bands within 26 meV of the edge, uncorrected for the cell's charge, and a point charge's Sommerfeld factor at HSE06's harmonic mean mass. That analysis is by our own code. There is no spin–orbit coupling, dispersion term, vibrational entropy or narrowing of the gap by vibrations.", "lab_check": {"result": "This kind missed most of the marks that were set before it was compared with measurements. Only its levels passed. The figures are HSE06's, mostly for Si, Ge and GaN, and no gate oxide or silicon nitride was checked.", "levels": "Passed in HSE06 and DD-r²SCAN, and missed in the other two. 55 of 57 were found, and missed by 0.13 eV on average (10% of the gap), and by up to 0.67. DD-r²SCAN's missed by 0.13, HISS's by 0.18 and r²SCAN's by 0.28. Differences within a host missed by 0.14 eV, which is 90% of their mean size, though those over 0.2 eV had the right sign in 93% of pairs. The only three in oxides (Ga₂O₃ and ZnO) were all about 0.4 eV too shallow (34 to 71% of their depth). HSE06's gaps of GaN and AlN are 8% too narrow, and the other hybrids' 5 to 16% too wide. Oxides' gaps may be further off.", "relaxation_energies": "Missed. 20 were too large by 0.17 eV on average (53% of the measured mean), as an offset and not a factor, and the other hybrids' were larger still. In GaN about 0.07 eV of that comes from how the measured ones are defined. Changes within a host were good to 28%, and those over 0.1 eV had the right sign in 96% of pairs. Ten phonon energies were 37% too low, largely as they leave out the ions beyond the cell.", "light": "Missed. All 16 energies were too low, by 0.45 eV on average (17%; DD-r²SCAN's missed by 12% and HISS's by 11%) and by up to 1.3 in ZnO, though changes over 0.2 eV within a host all had the right sign. Ten widths in GaN were within 11% on average, but their order was unreliable.", "cross_sections": "Missed badly. 30 of 44 got a value. The 16 that release under three times their relaxation energy were off by a median factor of 10, and by up to 10⁵. The other 14 were off by a median factor of about 6,000, and by up to 10¹⁰ or more, nearly all too low, as were all 7 at attractive centres.", "barriers": "Missed. The cross-sections' own had a value for only 11, which missed by 0.02 eV on average, or as much as their size. Of the 16 classical barriers on the curves, 8 were under 0.1 eV, and the rest were 0.12 to 2.3 eV. So a high barrier or a small cross-section here doesn't show that the real capture is slow."}, "known_error": "A random sample, of 69 levels of 25 defects, was repeated in HSE06 in a cell about twice as large, at one k-point. In gaps over 2 eV the levels moved by 0.3% of the gap on average, the relaxation energies by 1.5% of their mean and the barriers by 5% of theirs. In narrower gaps those were 1.3%, 7% and 27%, the last mostly in a few cases. Cross-sections typically moved under twofold, but at worst by over 10⁵ (in Ge). By the later, fuller set of those repeats, about one in nine distances between the minima, and one in seven Huang–Rhys factors, moved by 10% or more. Searching 26 crossings in all coordinates changed their barriers by about 20% of their mean, and lowered 5 by over 0.1 eV. In a small cell, VASP's HSE06 repeated 172 sums of the two relaxation energies to 0.3% of their mean in the wider gaps, and to 0.5% in the narrower. In one more it ended in another electronic state, and was 55% higher. A barrier that rests on an extended curve is rough. Searching 61 defects again, with three times the random moves, found a lower state at 7 of their 183 stable charges (4%).", "definitions": "Q is the mass-weighted distance along the straight line from the higher charge's minimum (x = 0) to the lower's (x = 1). A charge's relaxation energy is its energy at the other's structure above its own minimum. Its phonon energy is from the cell's curvature along Q about that minimum, and its Huang–Rhys factor counts the phonons in its relaxation. A barrier on the curves is the least classical energy at which the two states meet, with the carrier at its band's edge. Tunnelling or a crossing off the line can make a real activation energy far lower, and a repulsive centre's field adds to it. Marcus's is (released − λ)²/4λ, for the mean relaxation energy λ, where the two are within twofold. A capture is inverted if it releases more than the final charge's relaxation energy. Light's energies are vertical ones, between the level and that band's edge. They're given where they lie in the gap and both charges keep the carrier on the defect, and don't show that it glows. A width is at half height, for a Gaussian. It takes one vibration along the line for all those in the cell, and so is narrower than they would give wherever soft and stiff ones both take part. A cross-section is for direct capture by many phonons alone, into one final structure, and is the coefficient over √(3kT/m), with the density-of-states mass. It leaves out capture through excited or hydrogen-like states, other vibrations, Auger capture and light, so a real one can be far larger. The carrier is taken to be in its band, though many oxides trap holes by themselves. A host's atom between the sites, with an empty site beside it, has sometimes just swung aside by about 1 Å, with its bonds whole. A small v is a vacancy.", "notes_with_values_in_HSE06_unless_they_name_another_method": ["In this host HSE06 traps a hole with no defect, about 0.11 eV from its band's edge. So a defect binds one only by as much as its level is deeper than that.", "Some of these results are doubtful; see the notes after them."], "band_gap_eV": {"HSE06": 5.72, "DD-r²SCAN": 6.58, "HISS": 6.58, "r²SCAN": 4.59}, "level_above_valence_band_eV": {"HSE06": 3.2, "DD-r²SCAN": 3.52, "HISS": 3.38, "r²SCAN": 2.74}, "distance_between_the_minima_u½Å": {"HSE06": 1.94, "DD-r²SCAN": 1.95, "HISS": 1.89, "r²SCAN": 1.83}, "longest_move_of_an_atom_Å": {"HSE06": 0.14, "DD-r²SCAN": 0.14, "HISS": 0.13, "r²SCAN": 0.13}, "part_of_each_relaxation_energy_from_ions_beyond_the_cell_eV": 0.28, "states": [{"charge": 3, "net_spin_μB": 0, "structure_in_HSE06": "One N lies 0.97 Å from a 7-fold site of Hf, with 3 O at 1.38 to 1.41 Å, 1 Ti at 2.29 Å and 2 Hf at 2.83 to 2.87 Å. One Ti lies between the sites, with 6 O at 1.82 to 2.35 Å and 1 N at 2.29 Å. Those two atoms are 2.29 Å apart.", "relaxation_energy_eV": {"HSE06": 1.06, "DD-r²SCAN": 1.09, "HISS": 1.15, "r²SCAN": 0.95}, "phonon_energy_meV": {"HSE06": 43, "DD-r²SCAN": 44, "HISS": 47, "r²SCAN": 43}, "Huang_Rhys_factor": {"HSE06": 21.0, "DD-r²SCAN": 22.0, "HISS": 22.0, "r²SCAN": 19.0}}, {"charge": 2, "net_spin_μB": 1, "structure_in_HSE06": "One N lies between the sites, with 3 O at 1.38 to 1.41 Å, 1 Ti at 2.19 Å and 2 Hf at 2.82 to 2.85 Å. One Ti lies between the sites, with 6 O at 1.88 to 2.52 Å and 1 N at 2.19 Å. A 7-fold site of Hf is empty, 1.01 Å from the N and 1.22 Å from the Ti. Those two atoms are 2.19 Å apart.", "relaxation_energy_eV": {"HSE06": 1.08, "DD-r²SCAN": 1.13, "HISS": 1.19, "r²SCAN": 0.93}, "phonon_energy_meV": {"HSE06": 41, "DD-r²SCAN": 42, "HISS": 45, "r²SCAN": 40}, "Huang_Rhys_factor": {"HSE06": 23.0, "DD-r²SCAN": 24.0, "HISS": 24.0, "r²SCAN": 20.0}}], "electron_capture": {"reaction": "Ti_Hf–N_i(+3) + e⁻ → Ti_Hf–N_i(+2)", "centre": "attractive", "energy_released_eV": {"HSE06": 2.52, "DD-r²SCAN": 3.06, "HISS": 3.19, "r²SCAN": 1.85}, "barrier_rests_on_an_extended_curve_in": "HSE06 and r²SCAN", "Marcus's_barrier_eV": {"HSE06": 0.49, "DD-r²SCAN": 0.86, "HISS": 0.87, "r²SCAN": 0.22}, "emitted_light_eV": {"HSE06": 1.44, "DD-r²SCAN": 1.93, "HISS": 2.0, "r²SCAN": 0.92}, "its_width_at_0_K_eV": {"HSE06": 0.56, "DD-r²SCAN": 0.58, "HISS": 0.61, "r²SCAN": 0.51}, "absorbed_light_that_frees_the_carrier_eV": {"HSE06": 3.58, "DD-r²SCAN": 4.15, "HISS": 4.34, "r²SCAN": 2.79}, "doubts_on_the_cross_section": "With the coupling at Ti_Hf–N_i(+3) instead, HSE06 gives 2.8e-18 cm². An attractive centre often captures much faster through its hydrogen-like states.", "direct_multiphonon_cross_section_at_300_K_cm²": {"HSE06": 6.9e-20, "DD-r²SCAN": 9.3e-23, "HISS": 1.4e-22, "r²SCAN": 1.2e-17}, "its_range_among_the_hybrids_in_decades": 2.9, "in_HSE06": {"coupling_eV_per_u½Å": 0.003, "coupling_taken_at": "Ti_Hf–N_i(+2)", "Sommerfeld_factor_at_300_K": 31.0, "coefficient_at_300_K_cm³_per_s": 6.5e-13, "cross_section_cm²": {"150 K": 3.2e-20, "450 K": 2.4e-19}, "its_activation_energy_near_300_K_eV": 0.06}}, "hole_capture": {"reaction": "Ti_Hf–N_i(+2) + h⁺ → Ti_Hf–N_i(+3)", "centre": "repulsive", "energy_released_eV": {"HSE06": 3.2, "DD-r²SCAN": 3.52, "HISS": 3.38, "r²SCAN": 2.74}, "Marcus's_barrier_eV": {"HSE06": 1.06, "DD-r²SCAN": 1.31, "HISS": 1.05, "r²SCAN": 0.87}, "emitted_light_eV": {"HSE06": 2.14, "DD-r²SCAN": 2.43, "HISS": 2.24, "r²SCAN": 1.79}, "its_width_at_0_K_eV": {"HSE06": 0.54, "DD-r²SCAN": 0.55, "HISS": 0.57, "r²SCAN": 0.52}, "absorbed_light_that_frees_the_carrier_eV": {"HSE06": 4.28, "DD-r²SCAN": 4.65, "HISS": 4.58, "r²SCAN": 3.66}, "doubts_on_the_cross_section": "In HSE06 the capture releases over three times its relaxation energy, where one vibration gives far too little, and other routes usually take over. The coupling along the line is very weak, as it is where symmetry forbids it, so other vibrations, or a band just past the edge, may carry the capture. A point charge overstates the repulsion of so heavy or weakly screened a carrier.", "direct_multiphonon_cross_section_at_300_K_cm²": {"HSE06": "under 1e-24", "DD-r²SCAN": "under 1e-24", "HISS": "under 1e-24", "r²SCAN": "under 1e-24"}, "in_HSE06": {"coupling_eV_per_u½Å": 0.0024, "coupling_taken_at": "Ti_Hf–N_i(+3)", "Sommerfeld_factor_at_300_K": 6.9e-06}}, "agreement_between_methods": {"the_level_lies": {"in the gap's upper half": "HSE06, DD-r²SCAN, HISS and r²SCAN"}, "the_lower_barrier_on_the_curves_is": {"the electron's": "HSE06, DD-r²SCAN, HISS and r²SCAN"}, "the_electron's_capture_is": {"inverted": "HSE06, DD-r²SCAN, HISS and r²SCAN"}, "the_hole's_capture_is": {"inverted": "HSE06, DD-r²SCAN, HISS and r²SCAN"}, "range_of_λ_among_the_hybrids_as_percent_of_its_mean": 9}, "atoms_in_HSE06": {"orbital_that_takes_the_carrier": "By Löwdin's projections at x = 0.5 and one k-point, which can make like atoms differ, it has 81% on Ti1 (mostly d), and 1% on the half of the atoms that is furthest from the defect.", "bonds_and_near_distances_that_change_most_Å_from_+3_to_+2": ["O8–Ti1 2.278 → 2.517", "O7–Ti1 2.131 → 2.315", "N1–Ti1 2.292 → 2.194", "O6–Ti1 1.920 → 2.018", "O4–Ti1 1.820 → 1.909", "Hf1–O4 2.106 → 2.033"], "columns": "atom | place at x = 0, in Å from the defect's middle | move to x = 1, in Å | moments at x = 0 and 1, in μB | Bader charges likewise", "nearest_atoms": ["Ti1 | -0.57 -0.13 0.98 | 0.07 0.03 -0.11 | 0.00 0.84 | 2.36 2.04", "N1 | 0.57 0.13 -0.98 | -0.01 0.01 -0.04 | 0.00 0.01 | 0.46 0.44", "O1 | -0.28 0.56 -1.99 | 0.00 0.00 -0.04 | 0.00 0.01 | -0.86 -0.86", "O2 | 1.62 1.06 -1.10 | 0.00 0.01 -0.03 | 0.00 0.00 | -0.90 -0.91", "O3 | 1.15 -1.10 -1.36 | 0.00 0.01 -0.03 | 0.00 0.00 | -0.90 -0.91", "O6 | 0.86 -1.35 1.38 | 0.07 -0.07 0.03 | 0.00 0.02 | -1.35 -1.40", "O7 | -1.72 -1.57 2.05 | -0.03 -0.05 0.04 | 0.00 0.01 | -1.37 -1.39", "O9 | 1.27 1.18 1.64 | 0.03 0.01 0.01 | 0.00 0.01 | -1.38 -1.39", "Hf1 | -2.72 -2.53 0.35 | 0.01 0.01 0.00 | 0.00 0.01 | 2.78 2.78"]}, "curves_in_HSE06": {"columns": "x | Q in u½Å | the cell's energy in eV above its own minimum, of Ti_Hf–N_i(+3) | of Ti_Hf–N_i(+2). Brackets mark a point that the curve leaves out, as one charge's electrons are changing their state there or before it, and a dash one that wasn't obtained.", "points": ["-1.59 | -3.08 | 2.630 | –", "-1.20 | -2.33 | 1.423 | –", "-0.81 | -1.58 | 0.619 | (2.643)", "-0.41 | -0.80 | 0.152 | 1.615", "0.00 | 0.00 | 0.000 | 0.795", "0.25 | 0.48 | 0.052 | 0.442", "0.50 | 0.97 | 0.202 | 0.194", "0.75 | 1.45 | 0.445 | 0.048", "1.00 | 1.94 | 0.773 | 0.000", "1.43 | 2.76 | 1.518 | 0.135", "1.90 | 3.69 | 2.604 | 0.591", "2.40 | 4.65 | 3.993 | 1.391", "2.93 | 5.68 | 5.744 | 2.590"]}, "host_crystal": {"primitive_cell_Å": ["5.1136 0.0000 -0.0068", "0.0000 5.1816 0.0000", "-0.8647 0.0000 5.2237"], "supercell_matrix": [[-1, 2, -1], [1, 2, 1], [2, -1, -1]], "nearest_image_Å": 12.4, "means_over_directions_in_r²SCAN": {"optical_permittivity": 4.55, "static_permittivity": 17.6, "mean_longitudinal_optical_phonon_meV": 83}, "masses_of_one_band_and_valley_in_HSE06": {"electron": {"density_of_states": 1.6, "harmonic_mean": 1.3}, "hole": {"density_of_states": 3.1, "harmonic_mean": 2.7}}}, "notes_on_the_results": {"notes_with_values_in_HSE06_unless_they_name_another_method": ["In Ti_Hf–N_i(+3), Ti has left its site.", "This Ti_Hf–N_i(+2) lies 1.69 eV above the lowest that was found at that charge, and so is metastable. The level between the two charges' lowest states is at 1.51 eV from the valence band's edge.", "In Ti_Hf–N_i(+2), Ti has left its site."]}, "run_times": ["HSE06 relaxation and search for lower electronic states in our DFT code, 4 runs (145 atoms): 30 to 46 s each on one H100.", "HSE06 in our DFT code: both charges' relaxations, the points of both curves, and the searches for lower electronic states (145 atoms): 249 s on one H100.", "HSE06 relaxation of the perfect supercell, and band edges in the primitive cell, in our DFT code (144 atoms): 19 s on one H200.", "HSE06 electron–phonon couplings with the band edges in our DFT code (145 atoms): 201 s on one H100.", "DD-r²SCAN in our DFT code: both charges' relaxations, the points of both curves, and the searches for lower electronic states (145 atoms): 323 s on one H100.", "DD-r²SCAN relaxation of the perfect supercell, and band edges in the primitive cell, in our DFT code (144 atoms): 17 s on one H200.", "HISS in our DFT code: both charges' relaxations, the points of both curves, and the searches for lower electronic states (145 atoms): 331 s on one H100.", "HISS relaxation of the perfect supercell, and band edges in the primitive cell, in our DFT code (144 atoms): 49 s on one H200.", "r²SCAN in our DFT code: both charges' relaxations, the points of both curves, and the searches for lower electronic states (145 atoms): 1,348 s on 32 vCPUs (AMD EPYC 9755).", "r²SCAN relaxation of the perfect supercell, and band edges in the primitive cell, in our DFT code (144 atoms): 20 s on 32 vCPUs (AMD EPYC)."]}